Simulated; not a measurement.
{"formula": "Zr1.25Sc3.75Si3", "space_group": "P6_3/mcm", "property": "random alloy", "of": {"alloy": "(Zr1-xScx)5Si3", "x": 0.75}, "method": {"name": "r²SCAN on a special quasirandom cell of 64 atoms, at 0 K and without the entropy of mixing", "program": "The DFT code, and icet 4.0 for the arrangement", "known_error": "We have no test on such alloys, and in our tests on eight alloys of two metals, the mixing energy missed the measured or fitted one by 17 meV per atom on average, and by 48 in Cu–Au."}, "notes": ["Neither end member was found to have moments, and the cell was calculated without spin.", "Zr is spread evenly over 2 kinds of site, though real atoms may prefer one."], "values": {"mixing_energy_meV_per_atom": 11.5, "interaction_parameter_eV_per_shared_site": 0.098, "formation_energy_eV_per_atom": -0.813, "density_g_per_cm3": 3.9, "volume_Å3_per_atom": 19.5, "volume_above_vegards_law_percent": -0.3}, "structure": {"cell": {"a": 7.908, "c": 5.762}, "sites": [[{"Zr": 0.25, "Sc": 0.75}, "4d", "1/3", "2/3", 0], [{"Zr": 0.25, "Sc": 0.75}, "6g", 0.2451, 0, 0.25], ["Si", "6g", 0.6077, 0, 0.25]], "relaxed_in": "r²SCAN", "starting_structure": "one between the relaxed Zr5Si3 and Sc5Si3, both begun in the structure of Zr5Si3, which is a measured one from the Crystallography Open Database"}, "ground_state": {"method": "r²SCAN", "program": "dft", "energy_above_hull_meV_per_atom": 17}, "notes_on_the_results": {"notes": ["Among measured and predicted phases the hull is of Sc5Si3 (P6_3/mcm), Zr3Si2 (P4/mbm) and Zr2Si (I4/mcm), and lies 6 meV per atom below the end members in this structure, from which the mixing energy is taken.", "The mixing energy takes the end members on the cell's own k-points, and would be 11.7 meV per atom with them on their usual meshes. In our tests on small cells of metals, the k-points left errors of up to 4 meV per atom in the mixing energy.", "The structure is the supercell's average, in Zr5Si3's symmetry, and the atoms lie up to 0.10 Å from its sites. A learned potential took the relaxation's first steps, and DFT finished it.", "The formation energy is relative to ω-Zr (lower in r²SCAN than its usual form), hcp Sc (ferromagnetic in r²SCAN, unlike the real metal; the moments lower that metal by about 40 meV per Sc atom) and diamond Si."]}, "run_times": {"this_property": ["r²SCAN single point, 9 runs (16 atoms): from 9 s (175 k-points, light settings) to 72 s (175 k-points, spin-polarised, light settings) on 4 vCPUs, summing to 3.3 min.", "r²SCAN single point, 4 runs: from 18 s (16 atoms, 441 k-points) to 32 s (32 atoms, 100 k-points, spin-polarised, light settings) on 16 vCPUs, summing to 1.7 min.", "r²SCAN relaxation (16 atoms, 175 k-points, 4 steps): 18 s on 4 vCPUs (Intel Xeon 6975P-C).", "r²SCAN single point with band energies (16 atoms, 175 k-points, bands at 96 k-points): 31 s on 4 vCPUs (AMD EPYC).", "The learned potential PET-MAD, first guess at the structure, which DFT may not use (16 atoms): 14 s on 4 vCPUs (AMD EPYC).", "r²SCAN single point, 7 runs (16 atoms): from 17 s (6×6×6 k-mesh, light settings) to 45 s (150 k-points, spin-polarised, light settings) on 4 vCPUs (Intel Xeon), summing to 3.5 min.", "r²SCAN single point, 9 runs: from 9 s (16 atoms, 441 k-points) to 4.1 min (64 atoms, 84 k-points) on 16 vCPUs, summing to 8.8 min.", "r²SCAN relaxation, 2 runs: 10 s (16 atoms, 175 k-points, 3 steps) and 4.9 min (64 atoms, 40 k-points, 5 steps) on 16 vCPUs (Intel Xeon).", "r²SCAN single point with band energies (16 atoms, 175 k-points, bands at 92 k-points): 7 s on 16 vCPUs (AMD EPYC).", "The learned potential PET-MAD, relaxations of the shaken end members, with the choice of their supercell (64 atoms): 41 s on 4 vCPUs (AMD EPYC).", "icet and the learned potential PET-MAD, search for a special quasirandom structure, and its relaxation to start DFT from (64 atoms): 49 s on 4 vCPUs (AMD EPYC).", "Together these used 4.8 vCPU-hours.", "Its runs, timed or not, include those on its pure end members."]}}